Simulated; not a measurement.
{"formula": "MgCN2", "space_group": "Pnma", "property": "elastic stiffness", "method": {"name": "r²SCAN, from the stresses under strains of about 1% with the atoms relaxed, at 0 K", "program": "dft", "known_error": "In our tests of r²SCAN on semiconductors and insulators without moments, the bulk modulus was typically 6% from the measured one (167 crystals), and the shear modulus 4%, mostly too high (57)."}, "notes": ["The constants are the independent ones, in Voigt's notation, with x along a and y in the plane of a and b.", "The first three moduli are a polycrystal's, as Hill's means of Reuss's and Voigt's bounds, and they give the sound speeds and the Debye temperature. The hydrostatic bulk modulus is a single crystal's, in the limit of zero pressure. The minimum conductivity is Cahill's estimate of what vibrations alone would carry in the same solid fully disordered, at high temperature, and isn't the crystal's.", "An elastically stable crystal can still have unstable vibrations.", "The remaining notes are on the crystal's structure and ground state.", "The gap in r²SCAN is typically 20 to 30% too narrow, by our tests."], "values": {"bulk_modulus_GPa": 89.6, "shear_modulus_GPa": 54.6, "young_modulus_GPa": 136, "poisson_ratio": 0.25, "elastically_stable": true, "elastic_constants_GPa": {"C11": 179, "C12": 43.5, "C13": 52.9, "C22": 159, "C23": 49.5, "C33": 179, "C44": 38.3, "C55": 73.3, "C66": 45.3}, "density_g_per_cm3": 2.53, "hydrostatic_bulk_modulus_GPa": 89.4, "bulk_modulus_bounds_GPa": [89.4, 89.9], "shear_modulus_bounds_GPa": [53.0, 56.1], "universal_anisotropy_index": 0.3, "bulk_over_shear_modulus": 1.64, "young_moduli_along_x_y_z_GPa": [158, 140, 154], "linear_compressibilities_along_x_y_z_per_TPa": [3.55, 4.27, 3.36], "longitudinal_sound_speed_km_per_s": 8.01, "transverse_sound_speed_km_per_s": 4.65, "mean_sound_speed_km_per_s": 5.16, "debye_temperature_K": 700, "minimum_lattice_thermal_conductivity_W_per_m_K": 2.0}, "structure": {"cell": {"a": 10.818, "b": 3.261, "c": 4.791}, "sites": [["Mg", "4c", 0.1282, 0.25, 0.0737], ["C", "4c", 0.3789, 0.25, 0.0761], ["N", "4c", 0.3166, 0.25, 0.8619], ["N", "4c", 0.4349, 0.25, 0.2973]], "relaxed_in": "r²SCAN", "starting_structure": "a guess, made by putting other elements into another crystal's structure, and relaxing or resizing it with learned potentials"}, "ground_state": {"method": "r²SCAN", "program": "dft", "energy_above_hull_meV_per_atom": 30, "magnetic_order": "none"}, "notes_on_the_results": {"notes": ["The remaining notes are on the crystal's structure and ground state.", "The crystal lies 30 meV per atom above another structure of this formula, one from the Materials Project in space group R-3m."]}, "run_times": {"this_property": ["r²SCAN relaxation in a fixed cell for the elastic constants, 7 runs (16 atoms, 112 k-points): from 8 s (2 steps) to 13 s (5 steps) on 16 vCPUs (AMD EPYC), summing to 76 s."]}}